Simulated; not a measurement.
{"formula": "LaNiPdSb2", "space_group": "P4/nmm", "property": "optical response and colour of a metal", "method": {"name": "r²SCAN", "program": "dft", "known_error": "In our tests on 21 metals, its reflectance near 633 nm missed the measured one by 4 percentage points in the median, but by 19 to 28 in copper, TiN and AuAl₂, and in an earlier test by 38 in VN."}, "notes": ["The spectrum is that of independent particles, without local fields or spin–orbit coupling. The free electrons' damping isn't calculated, but taken as 0.1 eV. The transitions between bands are smeared by 0.1 eV, and their lifetimes, which would smooth peaks and dips, are left out.", "A reflectance is a flat surface's at normal incidence, and the colour is that of its mirror reflection in daylight. They and ε are means over polarisations. The film is free-standing and has that mean ε, and the sunlight is AM1.5G. The sphere is far smaller than the wavelength, and a value for a range is a mean over photon energy.", "r²SCAN misplaces the f levels of La, so the transitions from or to them are unreliable.", "The lowest plasmon is taken as the first energy at which ε₁ rises through zero with an ε₂ under 2, or under 5 if that zero is sharp. The strongest peak of energy loss can lie far higher. Over 8 eV ε₁ often grazes zero, so the plasmon can be many eV wide, and another zero could have counted. Its energy hasn't been tested against measurement."], "values": {"unscreened_plasma_energy_of_free_electrons_eV": 3.64, "least_unscreened_plasma_energy_over_polarisations_eV": 2.77, "polarisation_of_plasmon_and_onset": "across c", "lowest_plasmon_eV": 14.49, "interband_onset_eV": null, "reflectance_percent": {"450 nm": 44, "550 nm": 47, "633 nm": 50, "650 nm": 50}, "permittivity_at_633_nm": {"ε1": 0.5, "ε2": 15}, "interband_ε2": {"0.5 eV": 74, "0.75 eV": 39, "1 eV": 25, "1.25 eV": 16, "1.5 eV": 16, "2 eV": 15, "3 eV": 11, "5 eV": 9.3}, "colour_CIELAB": {"L*": 74, "a*": 1, "b*": 4, "C*": 5}, "sunlight_absorbed_by_an_opaque_piece_percent": 46, "daylight_through_a_10_nm_film_percent": 32, "width_of_hyperbolic_range_eV": 0.0, "absorption_of_a_small_sphere_in_water_um2_per_um3": {"400 to 700 nm": 18, "700 to 1350 nm": 7.3}, "mean_interband_ε2_from_800_to_2500_nm": 30}, "structure": {"origin_choice": 2, "cell": {"a": 4.544, "c": 10.541}, "sites": [["La", "2c", 0.25, 0.25, 0.2283], ["Ni", "2a", 0.75, 0.25, 0], ["Pd", "2c", 0.25, 0.25, 0.6373], ["Sb", "2b", 0.75, 0.25, 0.5], ["Sb", "2c", 0.25, 0.25, 0.8867]], "relaxed_in": "r²SCAN", "starting_structure": "a calculated one from the Open Quantum Materials Database"}, "ground_state": {"method": "r²SCAN", "program": "dft", "energy_above_hull_meV_per_atom": 61, "magnetic_order": "none"}, "notes_on_the_results": {"notes": ["The free electrons' plasma energy is 3.64 eV (4.0 across c and 2.8 along c). The plasmon is given for light polarised across c, where the crystal conducts best. That polarisation's ε₁ first rises through zero at 2.90 eV, but with an ε₂ of 9.9 that is too damped to count as a plasmon. The lowest zero that is sharp, or has little loss, is the plasmon at 14.49 eV.", "For light polarised across c, the ε₂ of the transitions between bands is already over 1 at 0.3 eV, the lowest energy that is looked at, so no onset is given. A clear window, in which it stays under 1 just above the plasmon, is looked for only where the plasmon lies under 5 eV.", "At 633 nm, by axis, ε is −2.7 + 15i across c and 6.8 + 15i along c. Depending on the polarisation, it reflects 53% across c and 44% along c, a contrast of 9 points.", "The absorption of a small sphere of it in water has no strong, clear peak between 0.5 and 5 eV, but rises to 48 μm² per μm³ by 5 eV. The sphere's plasmon needs ε₁ near −3.5 and a small ε₂.", "From 1.21 eV to 2.89 eV, ε₁ is negative for one polarisation and positive for another, and that is the widest of several such stretches. But to count as hyperbolic it has to be larger in size than ε₂ in both, and no such range is 0.05 eV wide. Within that stretch it comes nearest at 1.36 eV, where ε is −6.8 + 16i across c and 4.3 + 11i along c.", "The remaining notes are on the crystal's structure and ground state.", "The crystal lies 61 meV per atom above another structure of this formula, one from OQMD in space group P4/nmm too but with its atoms arranged differently."]}, "run_times": {"this_property": ["r²SCAN single point with independent-particle optics (10 atoms, 256 k-points, 128-point k-mesh for the optics, 184 bands, k·p interpolation between the k-points): 3.0 min on 4 vCPUs (Intel Xeon)."]}}